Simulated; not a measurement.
{"formula": "HfTi2NiPd3As4", "space_group": "Pm", "property": "orbital make-up of the electronic states", "method": {"name": "r²SCAN, with Löwdin's projections of the states", "program": "our DFT code", "known_error": "In our tests on 61 crystals, our DFT code and VASP agreed within 0.05 eV on a centre and 1 point on a share nine times in ten, but another choice of orbitals often changes a share by 10 to 60% of itself, and typically moves a centre by 0.1 eV, or by 0.3 for an early metal's d and 0.7 for a metal's p."}, "notes": ["Our DFT code projects the states on free atoms' orbitals, made orthogonal by Löwdin's method, and our own script averages over energy, so counts and shares are approximate.", "A shell's centre is the mean energy of the middle 80% of its filled states, over all its element's atoms, and its marks are the means around their 10% and 90% points. Its count includes its share of the bonds, so a formally empty shell has one too.", "Energies are from the Fermi level, and states are counted down to −12 eV, or −17 for Hf 5d, Ti 3d, As 4s and As 4p. A shell may have gaps between its marks, so its centre is a mean and needn't be a level. Weight in a distant band can pull a mark far out, and the centre too.", "Densities of states are of both spins, and are converged to about 5%, except beside narrow peaks and in dips. Those at the Fermi level are averaged over about 0.1 eV, so beside a steep edge they take in its tail.", "The rest of the states lies in shells that aren't named, such as most elements' outer s, or in no orbital, as between the atoms. Most metals' empty p shells aren't projected on, so their neighbours' counts and shares take in part of that weight.", "These states are calculated without spin–orbit coupling, which would split Hf 5d."], "structure": {"cell": {"a": 6.361, "b": 3.822, "c": 7.507, "beta": 90.16}, "sites": [["Hf", "1a", 0, 0, 0], ["Ti", "1b", 0.0845, 0.5, 0.3809], ["Ti", "1b", 0.5792, 0.5, 0.5011], ["Ni", "1a", 0.9131, 0, 0.6325], ["Pd", "1a", 0.399, 0, 0.2499], ["Pd", "1b", 0.1741, 0.5, 0.7475], ["Pd", "1b", 0.6958, 0.5, 0.1177], ["As", "1a", 0.3059, 0, 0.5689], ["As", "1a", 0.8041, 0, 0.3346], ["As", "1b", 0.29, 0.5, 0.0659], ["As", "1b", 0.7694, 0.5, 0.7909]], "relaxed_in": "r²SCAN", "starting_structure": "a calculated one from the Open Quantum Materials Database"}, "values": {"filled_shells": {"Hf 5d": {"electrons_per_atom": 3.0, "centre_eV": -3.34, "lower_mark_eV": null, "upper_mark_eV": -0.9}, "Ti 3d": {"electrons_per_atom": 2.9, "centre_eV": -2.27, "lower_mark_eV": -6.2, "upper_mark_eV": -0.6}, "Ni 3d": {"electrons_per_atom": 8.9, "centre_eV": -2.19, "lower_mark_eV": -4.0, "upper_mark_eV": -0.9}, "Pd 4d": {"electrons_per_atom": 9.1, "centre_eV": -3.89, "lower_mark_eV": -5.8, "upper_mark_eV": -1.8}, "As 4s": {"electrons_per_atom": 1.6, "centre_eV": -12.18, "lower_mark_eV": -13.0, "upper_mark_eV": -7.4}, "As 4p": {"electrons_per_atom": 3.8, "centre_eV": -4.3, "lower_mark_eV": -6.5, "upper_mark_eV": -1.3}}, "states_at_the_fermi_level_per_eV_per_atom": 0.14, "mean_states_per_eV_per_atom_in_ranges_from_the_fermi_level": {"−1.5 to 0 eV": 0.57, "−0.3 to 0 eV": 0.14, "0 to 0.3 eV": 0.45, "0 to 1.5 eV": 0.72}, "shares_at_the_fermi_level_percent": {"Ti 3d": 47, "As 4p": 17, "Pd 4d": 12, "Ni 3d": 11, "Hf 5d": 9, "As 4s": 1, "the rest": 3}, "states_at_the_fermi_level_per_eV_per_atom_of_its_element": {"Hf 5d": 0.14, "Ti 3d": 0.37, "Ni 3d": 0.17, "Pd 4d": 0.066, "As 4s": 0.004, "As 4p": 0.067}}, "ground_state": {"method": "r²SCAN", "program": "our DFT code", "energy_above_hull_meV_per_atom": 18, "magnetic_order": "none"}, "notes_on_the_results": {"notes": ["Part of Hf 5d lies far down, among the s bands, which pull its lower mark down to −8.6 eV, so that isn't given as a value.", "Within 1.5 eV of the Fermi level the density of states, per eV and atom and averaged over about 0.1 eV, is highest (0.97) at +0.95 eV. Within 1.5 eV of the Fermi level it is lowest (0.12) at −0.05 eV."]}, "run_times": {"this_property": ["Our DFT code, r²SCAN single point with density of states (11 atoms, 270 k-points, 1,683-point k-mesh for the density of states): 95 s on 16 vCPUs (AMD EPYC)."]}}